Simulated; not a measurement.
{"formula": "NaMnBr3", "space_group": "R-3", "property": "orbital make-up of the electronic states", "method": {"name": "r²SCAN+U+rVV10 (U = 1.7 eV on Mn), with Löwdin's projections of the states", "program": "our DFT code", "known_error": "In our tests on eleven compounds of Cr to Ni, VASP's U, which acts on other orbitals than our DFT code's, gave the d states 1 to 9 points more of the valence edge, in one made the lowest empty state another band's, and moved the d states' centre up by up to 0.4 eV and the anion's p down by up to 0.6 in the five where those were compared, while another choice of orbitals often changes a share by 10 to 60% of itself."}, "notes": ["Our DFT code projects the states on free atoms' orbitals, made orthogonal by Löwdin's method, and our own script averages over energy, so counts and shares are approximate.", "A shell's centre is the mean energy of the middle 80% of its filled states, over all its element's atoms, and its marks are the means around their 10% and 90% points. Its count includes its share of the bonds, so a formally empty shell has one too.", "Energies are from the valence-band top, and states are counted down to −12 eV, or −17 for Br 4p. A shell may have gaps between its marks, so its centre is a mean and needn't be a level. Weight in a distant band can pull a mark far out, and the centre too.", "The U lowers the filled states of the shell that it acts on and raises the empty ones, so these figures depend on its size.", "The shares of the highest filled and the lowest empty state are means over any states that are degenerate with them. Those within 0.3 eV can differ, since a flatter band nearby can outweigh that state.", "The rest of the states lies in shells that aren't named, such as most elements' outer s, or in no orbital, as between the atoms. Most metals' empty p shells aren't projected on, so their neighbours' counts and shares take in part of that weight.", "These states are calculated without spin–orbit coupling, which would split Br 4p.", "The remaining notes are on the crystal's structure and ground state.", "In our tests on five chlorides and bromides, the gap in r²SCAN with a U was up to 1.5 eV too narrow.", "r²SCAN+U+rVV10 can choose the wrong magnetic order, or give one to a crystal that really has none."], "values": {"filled_shells": {"Mn 3d": {"electrons_per_atom": 5.2, "centre_eV": -3.12, "lower_mark_eV": -4.0, "upper_mark_eV": -1.0}, "Br 4p": {"electrons_per_atom": 5.7, "centre_eV": -1.85, "lower_mark_eV": -3.6, "upper_mark_eV": -0.6}}, "shares_within_0.3_eV_of_the_valence_band_top_percent": {"Br 4p": 77, "Mn 3d": 22, "the rest": 1}, "shares_within_0.3_eV_of_the_conduction_band_bottom_percent": {"Mn 3d": 88, "Br 4p": 2, "the rest": 9}, "shares_of_the_highest_filled_state_percent": {"Br 4p": 77, "Mn 3d": 23, "the rest": 1}, "shares_of_the_lowest_empty_state_percent": {"Mn 3d": 87, "Br 4p": 2, "the rest": 11}}, "structure": {"cell": {"a": 6.927, "c": 19.562}, "sites": [["Na", "6c", 0, 0, 0.1496], ["Mn", "6c", 0, 0, 0.3386], ["Br", "18f", 0.008, 0.3653, 0.9216]], "relaxed_in": "r²SCAN+U+rVV10 (U = 1.7 eV on Mn)", "starting_structure": "a calculated one, made by putting other elements into a structure from the Materials Project or the Crystallography Open Database and relaxing it with the learned potential PET-OMat"}, "ground_state": {"method": "r²SCAN+U+rVV10", "program": "our DFT code", "energy_above_hull_meV_per_atom": 23, "magnetic_order": "antiferromagnetic"}, "run_times": {"this_property": ["Our DFT code, r²SCAN+U+rVV10 single point with density of states (20 atoms, 5×5×5 k-mesh, 10×10×10 k-mesh for the density of states, spin-polarised): 2.0 min on 16 vCPUs (Intel Xeon)."]}}